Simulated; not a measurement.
{"formula": "RhSb2", "space_group": "P2_1/c", "property": "point defect", "of": {"defect": "interstitial H"}, "method": {"name": "HSE06 supercell at one k-point, with the atoms held where r²SCAN left them after a search in PBEsol, and corrected for its size", "program": "VASP 6.6.1, with our DFT code for the band gap and the permittivities, and pydefect 0.10.1 for the correction", "known_error": "Hydrogen's levels were 0.09 eV from measured ones on average in eight semiconductors; those tests had no host whose gap r²SCAN closes."}, "notes": ["Charges from +1 to −1 were calculated, in a supercell of 48 atoms whose images lie 9.7 Å apart. There, at one mean-value k-point, away from Γ, VASP relaxed 13 defect structures with PBEsol, and then, with r²SCAN, the best at each charge that the defect held. A relaxation stops, often at its first step in the second functional, once it is predicted to gain under 4 meV more in the first or 8 meV in the second, and that gain is counted. One that runs out of steps may have up to 50 meV left. The size correction (after Kumagai and Oba) uses a static permittivity of 32 to 35 by axis, from our DFT code's perturbation theory with r²SCAN. That functional gives this crystal a direct gap of only 0.18 eV, so the permittivity is a rough one, from a coarse k-mesh that avoids the points of high symmetry.", "This method can miss carriers that trap themselves on low-spin Co in its oxides, so it may miss one on Rh here, and a shallow level may in truth be deep.", "Only its likeliest places were calculated, so a lower one may have been missed. Only the nearest neighbours are listed, so longer bonds may be left out.", "A shallow level's depth isn't the hybrid's own, since the model takes its mass and permittivity from the study in r²SCAN."], "caution": "The crystal's structure or ground state is in some doubt; see the notes after the results.", "structure": {"cell": {"a": 6.661, "b": 6.606, "c": 6.738, "beta": 116.21}, "sites": [["Rh", "4e", 0.2288, -0.0001, 0.2133], ["Sb", "4e", 0.1552, 0.1378, 0.8252], ["Sb", "4e", 0.349, 0.6357, 0.1274]], "relaxed_in": "r²SCAN", "starting_structure": "a measured one from the Crystallography Open Database"}, "values": {"host_band_gap_eV": 0.12, "stable_charges": [1, 0], "transition_levels": [{"charges": "+1/0", "above_valence_band_eV": 0.12, "below_conduction_band_eV": 0.0, "kind": "shallow donor"}]}, "ground_state": {"method": "r²SCAN", "program": "our DFT code", "energy_above_hull_meV_per_atom": 0, "magnetic_order": "none"}, "notes_on_the_results": {"notes": ["VASP then ran HSE06 on three of the defect's structures and on the perfect cell, with the atoms held. Those are the states that were stable in r²SCAN or might become so, and the hybrid hasn't tested any other charge. The valence-band top is the perfect cell's highest level, moved by r²SCAN's step from its k-point to the true top, and the gap of 0.1 eV is HSE06's by our DFT code. Spin–orbit coupling is left out, and may narrow that gap by up to a few tenths of an eV.", "As the Fermi level rises through the gap, the defect's charge goes from +1 to 0. (+1/0) is shallow: no deeper state of its electron was found, and a hydrogen-like model with a calculated band mass of 0.51 free-electron masses binds it by under 0.01 eV. No negative state was found to be stable in the gap (though the crossing (+1/−1) lies only 0.05 eV inside the conduction band).", "Counting from the valence-band top, the study from r²SCAN's energies, in the same gap, has (+1/0) shallow, under 0.01 eV from the conduction-band bottom by a hydrogen-like model.", "At a charge of +1, it has 1 Rh at 1.63 Å.", "The remaining notes are on the crystal's structure and ground state.", "In r²SCAN, a gap as narrow as this crystal's is often half the real one, or less."]}, "run_times": {"this_property": ["Our DFT code, r²SCAN single point, 2 runs (12 atoms): 11 s (32 k-points) and 26 s (144 k-points) on 4 vCPUs (AMD EPYC).", "Our DFT code, r²SCAN single point with band energies, 2 runs (12 atoms, 96 k-points): 9 s (bands at 56 k-points) and 18 s (bands at 155 k-points) on 16 vCPUs (AMD EPYC).", "Our DFT code, r²SCAN single point with band energies, 3 runs (12 atoms): from 13 s (72 k-points, bands at 4 k-points) to 20 s (96 k-points, bands at 20 k-points) on 4 vCPUs (AMD EPYC), summing to 51 s.", "Our DFT code, HSE06 single point with band energies, 3 runs (12 atoms, 64 k-points): from 4.1 min (bands at 5 k-points) to 5.5 min (bands at 7 k-points) on 16 vCPUs (AMD EPYC), summing to 14 min.", "Our DFT code, r²SCAN DFPT permittivity and Born charges with their ground state (12 atoms, 36 k-points): 4.1 min on 16 vCPUs (AMD EPYC).", "Our DFT code, r²SCAN DFPT Γ-point phonons with their ground state (12 atoms, 36 k-points): 15 min on 16 vCPUs (AMD EPYC).", "pydefect, finite-size charge corrections, 16 runs: 2 to 4 s each on 4 vCPUs, summing to 35 s.", "Its runs, timed or not, include those on the perfect crystal, and the semilocal search for the defect's structures."]}}